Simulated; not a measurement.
{"formula": "HfV2Mn3", "space_group": "P4/mmm", "property": "relaxed structure and formation energy", "method": {"name": "r²SCAN", "program": "dft", "known_error": "On magnetic metals in our tests, it missed measured formation enthalpies by 0.08 eV per atom and volumes by 2% on average. Its competing phases and elements may have used any of our builds. Put on one zero, their energies agreed within 0.13 meV per atom in nine of ten, but about one magnetic run in fifty ended in another state."}, "notes": ["A learned potential took the relaxation's first steps, and DFT finished it. No distortion of lower symmetry was looked for, except any that an order of spins or orbitals brings, so the crystal may be unstable against one.", "The values with spin–orbit coupling rest on a further run, with no atom moved and the spins started along c. All the others leave it out.", "The hull is built from a list of measured and predicted phases of these elements, in the same method. Most of those were relaxed by a learned potential and then loosely by DFT, which in a few left the potential's cell as it was.", "In our tests the cohesive energies of 22 transition metals missed by 0.4 eV per atom on average, and a compound carries its elements' errors in proportion.", "The states at the Fermi level are averaged over about 0.1 eV.", "A label such as Mn1 counts that element's sites, in the structure's order.", "The formation energy is relative to hcp Hf, bcc V and antiferromagnetic δ-Mn (lower in r²SCAN than its usual form).", "Our list of phases has no other structure of this formula, so none was compared.", "r²SCAN can give a metal moments that are too large, or that the real one lacks, and can choose the wrong order.", "r²SCAN's large moments on V or Mn made several metals' volumes over 5% too large in our tests."], "values": {"formation_energy_eV_per_atom": -0.16, "energy_above_hull_meV_per_atom": 46, "cohesive_energy_eV_per_atom": 4.39, "band_gap_eV": 0.0, "states_at_fermi_level_per_eV_per_atom": 0.59, "unenhanced_sommerfeld_coefficient_mJ_per_K2_per_mol_of_atoms": 1.38, "density_g_per_cm3": 8.21, "volume_Å3_per_atom": 15.0, "magnetic_order": "ferrimagnetic", "kind_of_order_is_decided_in_this_method": true, "net_moment_μB_per_formula_unit": 3.24, "formation_energy_with_spin_orbit_eV_per_atom": -0.163, "band_gap_with_spin_orbit_eV": 0.0, "states_at_fermi_level_with_spin_orbit_per_eV_per_atom": 0.58, "dimensions_of_bonding": 3, "is_polar": false, "nearest_neighbours_Å": {"V–Mn": 2.56, "Hf–Mn": 2.9}, "neighbours": {"Hf": "8 Mn at 2.90 Å, 4 Hf at 3.04 Å and 2 V at 3.34 Å", "V": "8 Mn (4 at 2.56 and 4 at 2.63 Å), 5 V at 3.04 Å and 1 Hf at 3.34 Å", "Mn1": "8 V at 2.63 Å and 6 Mn (2 at 2.91 and 4 at 3.04 Å)", "Mn2": "4 V at 2.56 Å, 4 Hf at 2.90 Å and 5 Mn (1 at 2.91 and 4 at 3.04 Å)"}, "lowest_mixture_of_other_formulas": [{"formula": "VMn", "space_group": "Pm-3m", "share_of_atoms": 0.5, "formation_energy_eV_per_atom": -0.224, "structure_is_from": "the Materials Project"}, {"formula": "HfMn2", "space_group": "P6_3/mmc", "share_of_atoms": 0.25, "formation_energy_eV_per_atom": -0.192, "structure_is_from": "the Materials Project"}, {"formula": "HfVMn", "space_group": "Imma", "share_of_atoms": 0.25, "formation_energy_eV_per_atom": -0.188, "structure_is_from": "OQMD"}], "energy_above_that_mixture_meV_per_atom": 46}, "structure": {"cell": {"a": 3.042, "c": 9.726}, "sites": [["Hf", "1a", 0, 0, 0], ["V", "2g", 0, 0, 0.3439], ["Mn", "1d", 0.5, 0.5, 0.5], ["Mn", "2h", 0.5, 0.5, 0.2006]], "relaxed_in": "r²SCAN", "before_relaxation": {"source": "a guess, made by putting other elements into a known structure and scaling its cell", "space_group": "P4/mmm", "cell": {"a": 2.974, "c": 8.947}, "sites": [["Hf", "1a", 0, 0, 0], ["V", "2g", 0, 0, 0.334], ["Mn", "1d", 0.5, 0.5, 0.5], ["Mn", "2h", 0.5, 0.5, 0.1744]]}}, "run_times": {"relaxation_and_ground_state": ["The learned potential PET-OMat, first guess at the structure, which DFT may not use (6 atoms): 8 s on 4 vCPUs (Intel Xeon).", "r²SCAN single point, 5 runs (spin-polarised): from 14 s (6 atoms, 128 k-points) to 9.7 min (12 atoms, 200 k-points, light settings) on 4 vCPUs, summing to 17 min.", "r²SCAN single point, 2 runs (12 atoms, spin-polarised, light settings): 3.3 min (200 k-points) and 6.0 min (192 k-points) on 16 vCPUs (AMD EPYC).", "r²SCAN relaxation, 4 runs (spin-polarised): from 8 s (6 atoms, 432 k-points, 5 steps) to 87 s (12 atoms, 243 k-points, 19 steps) on 16 vCPUs, summing to 2.6 min.", "r²SCAN single point, 30 runs (spin-polarised): from 10 s (6 atoms, 392 k-points, light settings) to 60 s (12 atoms, 192 k-points, light settings) on 4 vCPUs, summing to 14 min.", "r²SCAN single point, 4 runs (12 atoms, spin-polarised): from 14 s to 19 s (both of those: 200 k-points, light settings) on 16 vCPUs (AMD EPYC), summing to 68 s.", "r²SCAN single point, with its SCF unconverged (12 atoms, 200 k-points, spin-polarised, light settings): 11 min on 4 vCPUs (Intel Xeon).", "r²SCAN single point with band energies (6 atoms, 972 k-points, bands at 234 k-points, spin-polarised): 39 s on 16 vCPUs (Intel Xeon).", "r²SCAN single point with density of states (6 atoms, 200 k-points, 1,600-point k-mesh for the density of states, spin-polarised): 20 s on 4 vCPUs (Intel Xeon).", "r²SCAN+SOC single point with density of states (6 atoms, 200 k-points, 1,600-point k-mesh for the density of states): 22 s on 16 vCPUs (AMD EPYC).", "Together these used 6.5 vCPU-hours."]}}